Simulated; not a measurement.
{"property": "how strain changes a hop's barrier", "host": "zinc-blende ZnS", "formula": "ZnS", "defect": "an interstitial Ni", "symbol": "Ni_i", "method": "Plane-wave PAW DFT, in a supercell of 256 sites with one k-point away from Γ, Gaussian smearing of 0.01 eV and no symmetry, at 0 K and without vibrations, dispersion or spin–orbit coupling. The starts are the lowest form and the highest saddle of the lowest path for long-range travel that a search with elastic bands had found in r²SCAN, without strain and with an older build. r²SCAN relaxed the atoms to 0.005 eV/Å without strain, and to 0.01 at each strain of the series. The saddle, to twice those forces, came from a minimum-mode search that tested its curvature and order once but not its ends, and was mostly followed by relaxations across that mode and our own Newton steps along it. HSE06 and PBEsol each moved the atoms again, without strain. Each method has its own lattice and elastic constants, and its cutoff's middle is 570 eV in r²SCAN, 390 eV in HSE06 and 390 eV in PBEsol. Each relaxed cell was searched for lower electronic states. A strained one starts from the unstrained structure and magnetic order, so another form may come lower under strain. Dipoles come from the stress less the perfect supercell's, averaged over the defect's own symmetry.", "known_error": "This kind missed its check against measurements. The main methods missed five measured migration volumes, all small, by 93% of their mean size on average. Only one was in a host with a gap, germanium, where r²SCAN has the right sign but over twice the size. No saddle's anisotropy was checked. A migration volume can depend on the supercell's size, mostly in oxides and Ge. In r²SCAN a larger supercell changed 13 of 77 migration volumes by over 10% and 0.5 Å³, with a median of 19% among those. Ten of them were among the 32 in oxides, and two among the five in Ge.", "definitions": "Strain and stress are positive in tension. The conventional cell's a lies along x and its b in the plane of x and y, and tensors are listed as xx, yy, zz, yz, xz and xy. The elastic dipole is minus the formation energy's slope in the strain, with the atoms' chemical potentials fixed. The relaxation volume is that energy's slope in the pressure, where 1 Å³ is 6.24 meV/GPa. It's the crystal's change of volume at a fixed number of sites. An atom's listed neighbours are only its nearest, and may leave out bonds that are over about a tenth longer. The barrier is the saddle's energy over the lowest form's, which needn't lie beside it, and leaves out the defect's formation. The migration dipole is the saddle's less the mean over the lowest form's orientations, and a positive migration volume means that pressure raises the barrier. Under biaxial strain the crystal is a film on the named plane with a free face, and under uniaxial stress a bar along the named direction with free sides, both by linear elasticity. Slopes are for the printed orientation under each equivalent plane or direction. The series takes at each sign the one that lowers the energy most, as if the defect could turn, and does so for the form and the saddle separately, so it gives the easiest copy of this hop, which needn't be enough for long-range travel. The barrier's slopes hold only while a strain splits the lowest form's orientations by less than kT.", "notes": ["This charge needn't be the stable one at a given Fermi level."], "host_crystal": {"space_group": "F-43m", "a_b_c_Å": {"r²SCAN": [5.39, 5.39, 5.39], "HSE06": [5.425, 5.425, 5.425], "PBEsol": [5.357, 5.357, 5.357]}, "volume_per_atom_Å3": {"r²SCAN": 19.58, "HSE06": 19.96, "PBEsol": 19.21}, "bulk_modulus_GPa": {"r²SCAN": 79, "HSE06": 75, "PBEsol": 79}, "elastic_constants_in_r²SCAN_GPa": {"C11": 107, "C12": 64, "C44": 50}, "band_gap_eV": {"r²SCAN": 2.71, "HSE06": 3.28, "PBEsol": 2.09}, "gap_under_pressure_meV_per_GPa": {"r²SCAN": 58.5, "HSE06": 63.2, "PBEsol": 54.6}}, "lowest_form": {"charge": 0, "net_spin_μB": 0, "structure_in_r²SCAN": {"point_group_within_0.04_Å": "3m", "in_words": "One Ni lies between the sites, with 3 S at 2.25 Å and 3 Zn at 2.43 Å.", "nearest_atoms_Å": ["Ni 0.00 0.00 0.00", "S -0.93 1.82 0.93", "S -0.93 -0.93 -1.82", "S 1.82 -0.93 0.93", "Zn -2.36 0.41 -0.41", "Zn 0.41 0.41 2.36", "Zn 0.41 -2.36 -0.41"]}, "Bader_charges_and_volumes_in_r²SCAN": "Ni +0.14 e and 13.4 Å³; the perfect host's S -0.97 e and 26.1 Å³; the perfect host's Zn +0.97 e and 13.1 Å³", "elastic_dipole_eV": {"r²SCAN": [3.4, 3.4, 3.4, -0.8, -0.8, 0.8], "HSE06": [3.1, 3.1, 3.1, -0.7, -0.7, 0.7], "PBEsol": [3.1, 3.1, 3.1, -0.8, -0.8, 0.8]}, "relaxation_volume_Å3": {"r²SCAN": 7.0, "HSE06": 6.7, "PBEsol": 6.3}}, "saddle": {"charge": 0, "net_spin_μB": 0, "structure_in_r²SCAN": {"point_group_within_0.04_Å": "m", "in_words": "One Ni lies between the sites, with 1 Zn at 2.19 Å, 3 S at 2.29 to 2.35 Å and 3 Zn at 2.62 to 2.66 Å. The host's other largest moves are Zn by 0.55 Å and S by 0.38 Å.", "nearest_atoms_Å": ["Ni 0.00 0.00 0.00", "Zn -1.31 -1.24 1.24", "S 0.35 -2.23 -0.40", "S 0.35 0.40 2.23", "S -2.28 0.40 -0.40", "Zn 1.72 -0.88 -1.77", "Zn 1.72 1.77 0.87", "Zn -0.92 1.76 -1.77", "S -2.55 -2.49 2.49"]}, "Bader_charges_and_volumes_in_r²SCAN": "Ni +0.18 e and 12.6 Å³", "elastic_dipole_eV": {"r²SCAN": [3.6, 3.7, 3.7, -2.0, -2.1, 2.1], "HSE06": [3.3, 3.3, 3.3, -1.9, -1.8, 1.8], "PBEsol": [3.2, 3.4, 3.4, -1.7, -2.0, 2.0]}, "relaxation_volume_Å3": {"r²SCAN": 7.4, "HSE06": 7.1, "PBEsol": 6.8}}, "hop": {"largest_moves_between_its_ends": "Ni by (-1.9, 1.9, 0.0) Å", "barrier_eV": {"r²SCAN": 0.7, "HSE06": 0.72, "PBEsol": 0.62}, "migration_dipole_eV": {"r²SCAN": [0.2, 0.2, 0.2, -2.0, -2.1, 2.1], "HSE06": [0.2, 0.2, 0.2, -1.9, -1.8, 1.8], "PBEsol": [0.1, 0.3, 0.3, -1.7, -2.0, 2.0]}, "migration_volume_Å3": {"r²SCAN": 0.4, "HSE06": 0.4, "PBEsol": 0.5}, "slopes_of_the_barrier": {"meV_per_%_of_biaxial_strain": {"(0 0 1), (0 1 0)": {"r²SCAN": -1, "HSE06": -2, "PBEsol": -1}, "(1 0 0)": {"r²SCAN": -2, "HSE06": -1, "PBEsol": -5}}, "meV_per_%_of_strain_under_uniaxial_stress": {"[1 1 0], [1 0 -1], [0 1 -1]": {"r²SCAN": -21, "HSE06": -19, "PBEsol": -20}, "[1 -1 0], [1 0 1]": {"r²SCAN": 20, "HSE06": 17, "PBEsol": 19}, "[0 1 1]": {"r²SCAN": 18, "HSE06": 18, "PBEsol": 14}}}, "classical_rates_with_an_assumed_prefactor_of_1e13_per_s": {"at_400_°C": {"log10_of_hops_per_s": {"r²SCAN": 7.8, "HSE06": 7.6, "PBEsol": 8.3}, "factor_at_1_GPa_of_pressure": {"r²SCAN": 0.96, "HSE06": 0.96, "PBEsol": 0.95}, "range_of_the_methods_in_decades": 0.7}}}, "agreement_of_the_methods": "Each of the defect's volumes and slopes has 3 methods. Of the 6 that aren't close to zero, they agree on every sign, and their range is a median 11% of the largest size.", "series_in_r²SCAN": {"hydrostatic_pressure": {"volume_change_%": [-1.5, 0.0, 1.5], "pressure_GPa": [1.22, 0.0, -1.14], "lowest_form": {"change_in_formation_energy_meV": [52, 0, -51], "mean_distance_from_Ni_to_its_3_nearest_S_Å": [2.242, 2.246, 2.251]}, "saddle": {"change_in_formation_energy_meV": [55, 0, -54], "mean_distance_from_Ni_to_its_1_nearest_Zn_Å": [2.188, 2.186, 2.182]}, "barrier_eV": [0.702, 0.699, 0.695]}, "biaxial_strain_on_(0 0 1)_unless_another_is_named": {"strain_%": [-2.0, -1.0, 0.0, 1.0, 2.0], "stress_GPa": [-2.03, -0.98, 0.0, 0.92, 1.78], "volume_change_per_unit_strain": 0.8, "lowest_form": {"change_in_formation_energy_meV": [50, 27, 0, -28, -58], "mean_distance_from_Ni_to_its_3_nearest_S_Å": [2.247, 2.245, 2.246, 2.249, 2.254]}, "saddle": {"plane": ["(0 0 1)", "(0 0 1)", null, "(1 0 0)", "(1 0 0)"], "change_in_formation_energy_meV": [44, 25, 0, -34, -77], "mean_distance_from_Ni_to_its_1_nearest_Zn_Å": [2.194, 2.189, 2.186, 2.185, 2.19]}, "barrier_eV": [0.693, 0.698, 0.699, 0.693, 0.68]}, "uniaxial_stress_along_[1 1 0]_unless_another_is_named": {"strain_%": [-1.0, 0.0, 1.0], "stress_GPa": [-0.99, 0.0, 0.96], "volume_change_per_unit_strain": 0.41, "lowest_form": {"direction": ["[1 -1 0]", null, "[1 1 0]"], "change_in_formation_energy_meV": [7, 0, -24], "mean_distance_from_Ni_to_its_3_nearest_S_Å": [2.243, 2.246, 2.246]}, "saddle": {"direction": ["[1 -1 0]", null, "[1 1 0]"], "change_in_formation_energy_meV": [-7, 0, -37], "mean_distance_from_Ni_to_its_1_nearest_Zn_Å": [2.189, 2.186, 2.187]}, "barrier_eV": [0.685, 0.699, 0.686]}}, "run_times": ["r²SCAN relaxation and search for lower states of the perfect supercell, in the DFT code (256 atoms): 295 s on 32 vCPUs (AMD EPYC).", "r²SCAN relaxation and search for lower states, in the DFT code (257 atoms): 605 s on 32 vCPUs (AMD EPYC 9755).", "r²SCAN relaxations and searches for lower states under strain of the perfect supercell, in the DFT code, 5 runs (256 atoms): 405 to 929 s each on 32 vCPUs (AMD EPYC, Intel Xeon).", "r²SCAN relaxations and searches for lower states under strain, in the DFT code (257 atoms): 5,382 s on 32 vCPUs (Intel Xeon 6975P-C).", "r²SCAN saddle search and search for lower states, in the DFT code (257 atoms): 2,263 s on 32 vCPUs (AMD EPYC 9755).", "r²SCAN saddle searches and searches for lower states under strain, in the DFT code (257 atoms): 6,831 s on 32 vCPUs (AMD EPYC 9755).", "HSE06 relaxation and search for lower states of the perfect supercell, in the DFT code (256 atoms): 50 s on one H200.", "HSE06 relaxation and search for lower states, in the DFT code (257 atoms): 71 s on one H100.", "HSE06 saddle search and search for lower states, in the DFT code (257 atoms): 80 s on one H100.", "PBEsol relaxation and search for lower states of the perfect supercell, in the DFT code (256 atoms): 278 s on 16 vCPUs (Intel Xeon).", "PBEsol relaxation and search for lower states, in the DFT code (257 atoms): 359 s on 16 vCPUs (Intel Xeon 6975P-C).", "PBEsol saddle search and search for lower states, in the DFT code (257 atoms): 508 s on 16 vCPUs (AMD EPYC 9755)."]}